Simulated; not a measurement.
{"fragment": "CH2CN", "formula": "C2H2N", "covered_by": "Ni*, 3 in the cell, or 2.6 a nm²", "face": "NiSi(111)", "about": "Part of a network of reactions for the thermal atomic layer deposition of NiSi on itself. The slab was cut from the crystal at rev-vdW-DF2's lattice (a = 5.156, b = 3.364, c = 5.600 Å), and is 8.2 Å thick, with its lowest 57% of atoms held and Ni and Si outermost. In rev-vdW-DF2 it had the lowest surface energy, by only 1 to 3%, of 39 endings of 9 low-index faces that aren't polar, each in its smallest cell, at chemical potentials midway between those of the film's equilibria with its two neighbouring solids. In rev-vdW-DF2's tests of this slab with Cl, CO and an adatom, a finer k-mesh than the energies' moved an energy of adsorption by up to 0.01 eV (0.8%), a wider cell (where the site was the same) by 0.009 eV (0.7%), and more held layers by 0.03 eV (2.3%), where the percentages are of those energies' mean size.", "method": "Plane-wave PAW DFT in our DFT code. rev-vdW-DF2 made the structures and vibrations, from starts that learned potentials proposed, and r²SCAN+rVV10, optB88-vdW and RPBE are single points on those structures. optB88-vdW is close kin to rev-vdW-DF2, so their agreement shows little. RPBE has no dispersion, so it binds large fragments too weakly, to the slab and to each other. A star marks what is adsorbed. Energies are electronic, with no zero-point energy unless they say so. PET-MAD ran with D3 dispersion. The slab is Ni42Si48, with its lowest 51 atoms held, in a cell of 1.16 nm² by 25 Å, with a dipole correction. Its k-mesh is 2×2 shifted for structures and 3×3 shifted for energies, which are extrapolated from a Gaussian smearing of 0.2 eV. Each energy had a search for lower electronic states. rev-vdW-DF2's also tested for a magnet, and the other methods have spin only where it found one. But r²SCAN+rVV10, which favours magnets, was tried with spin on this layer in any case. In a bond or a structure the slab's atoms are marked (s) and the layer's (l), and z is from the slab's highest atom under the layer alone. Atoms count as bonded within 1.22 times the sum of their covalent radii plus 0.1 Å, and hollows of different stacking aren't told apart. Wavenumbers are with the slab held still, so by the reduced mass the stretch of a bond to one of its atoms is too low, by up to about half where that atom is much the lighter. The layer is held still too, so the stretch of a heavy atom's bond to one of its light atoms can be several times too low. The layer serves as the surface. Its atoms stay near their places in the lowest arrangement found in which all touch the slab, and none of the slab's moves by over about 1.8 Å. Each energy is taken against that layer alone. Whatever the equation names is added to the whole layer. Whether such a layer would form, or last at a process's temperature, isn't tested here.", "the_layer_alone_in_rev-vdW-DF2": {"copies_by_their_bonds": {"Ni to 3 Ni and 3 Si": 3}}, "known_errors": ["Against 9 binding energies of H, O and small molecules on Ru, Rh and Ir, derived from measurements, the mean absolute error was 0.33 eV (29% of the mean size) in rev-vdW-DF2, 0.49 (43%) in r²SCAN+rVV10, 0.33 (29%) in optB88-vdW and 0.29 (25%) in RPBE. In rev-vdW-DF2, all of them were too strong. RPBE's error is mostly that of NH₃ and two alkanes, which it binds too weakly or not at all. In rev-vdW-DF2, 7 differences between them of over 0.2 eV (0.61 on average) were 25% off, and 100% had the right sign. So rev-vdW-DF2 missed our pass mark (0.2 eV and 25%, with differences under 50% off and 85% right in sign). Trends between faces are barely tested. No measured case had a halogen, a precursor or a large ligand, or was on Mo or a compound.", "That check is of clean faces. Among spectators only two values were checked, water's binding among O on Ru and CO's barrier to burning among O on Rh (with 0.44 of a layer, against the measured 0.5), and the mean absolute error was 0.18 eV (20% of the mean size) in rev-vdW-DF2, 0.33 (37%) in r²SCAN+rVV10, 0.18 (21%) in optB88-vdW and 0.27 (30%) in RPBE. These are too few for a pass.", "A lower arrangement may exist. A fragment that is no step's reactant has seldom had such a start.", "Of 161 random states and tops on covered faces, a search twice as long from another seed found one lower by over 0.1 eV for 29 (18%), by 1.12 eV at most, and only a higher one for 25. It found one for 1 of the 2 that had none.", "In 14 random cases with no spin in the narrower cells, VASP's r²SCAN+rVV10 gave the saddles' heights over their two ends within 0.008 eV of this program's on average (1.0% of their mean size), and 0.04 eV at worst."], "search": "The learned potential PET-MAD relaxed 112 starts, and then 64 changes to the lowest. Another learned potential relaxed the lowest again, with more starts. DFT relaxed 5 of the proposed structures.", "reaction": "2 CH4(g) + NH3(g) → CH2CN* + 4.5 H2(g)", "its_energy_eV": {"covered": {"rev-vdW-DF2": 2.53, "r²SCAN+rVV10": 2.75, "optB88-vdW": 2.49, "RPBE": 3.53, "range": "1.04 eV, 37% of their mean size (0.26 eV without RPBE)", "signs": "agree"}, "clean": {"rev-vdW-DF2": 2.0, "r²SCAN+rVV10": 2.19, "optB88-vdW": 1.97, "RPBE": 3.11}}, "rise_from_the_clean_face_eV": {"rev-vdW-DF2": 0.53, "r²SCAN+rVV10": 0.56, "optB88-vdW": 0.52, "RPBE": 0.41, "range": "0.15 eV, 30% of their mean size (0.04 eV without RPBE)", "signs": "agree"}, "in_rev-vdW-DF2": {"bonded": "C to 1 Ni; C to 1 Ni and 1 Si; N to 2 Si", "bonded_on_the_clean_face": "C to 1 Ni; C to 1 Ni and 1 Si; N to 2 Si", "bonds_to_the_slab_Å": {"C1–Ni(l)": [2.12], "C4–Si(s)": [1.94], "C4–Ni(l)": [2.06], "N5–Si(s)": [1.8, 1.83]}, "own_bonds_Å": {"C1–H2": 1.09, "C1–H3": 1.09, "C1–C4": 1.39, "C4–N5": 1.46}, "bader_charge_e": -2.11, "bader_charges_e": {"C1": -0.12, "H2": 0.05, "H3": 0.06, "C4": -0.39, "N5": -1.72}, "work_function_eV": {"the_layer_alone": 4.92, "with_it": 4.72}, "wavenumbers_cm-1": "198 240 343 398 459 570 636 722 850 866 1053 1316 1462 3015 3108", "structure_Å": "C1 0.00 0.00 2.38; H2 0.69 0.74 2.79; H3 -0.84 -0.31 3.01; C4 0.39 -0.77 1.30; N5 -0.50 -1.84 0.84; Ni(l) -0.51 0.92 0.54; Si(s) 1.63 -0.19 -0.08; Si(s) -1.59 -0.90 -0.29; Si(s) 0.29 -2.93 -0.35"}, "run_times": ["a search for a fragment's layers with the learned potential PET-MAD (117 atoms): 2,787 s on 16 vCPUs (AMD EPYC).", "anneals by molecular dynamics, and relaxations with a learned potential, and not DFT (93 atoms): 129 s on one shared H100.", "relaxations with a learned potential, and not DFT, 2 runs (93 to 98 atoms): 1 to 13 s each on one shared H100.", "rev-vdW-DF2 relaxation of a slab in our DFT code, 8 runs (93 to 98 atoms): 105 to 457 s each on 16 vCPUs (AMD EPYC, Intel Xeon).", "rev-vdW-DF2 single point on a slab in our DFT code, with a search for lower electronic states, 4 runs (93 to 98 atoms): 37 to 571 s each on 16 vCPUs (AMD EPYC, Intel Xeon).", "a search for a fragment's poses with the learned potential PET-MAD (98 atoms): 623 s on 16 vCPUs (Intel Xeon).", "r²SCAN+rVV10 single point on a slab in our DFT code, with a search for lower electronic states, 4 runs (93 to 98 atoms): 154 to 926 s each on 16 vCPUs (AMD EPYC, Intel Xeon).", "optB88-vdW single point on a slab in our DFT code, with a search for lower electronic states, 2 runs (93 to 98 atoms): 45 to 48 s each on 16 vCPUs (AMD EPYC).", "RPBE single point on a slab in our DFT code, with a search for lower electronic states, 2 runs (93 to 98 atoms): 43 to 51 s each on 16 vCPUs (AMD EPYC).", "rev-vdW-DF2 force constants of an adsorbate by finite differences in our DFT code (98 atoms): 642 s on 16 vCPUs (AMD EPYC)."]}